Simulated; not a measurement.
{"formula": "La2Au2Al", "space_group": "C2/m", "property": "electric field gradients and quadrupole couplings", "method": {"name": "r²SCAN", "program": "dft", "known_error": "These runs use the DFT code's usual PAW data, as the ground state did."}, "notes": ["The gradients are for atoms at rest. Vzz is the tensor's principal value of largest size. A coupling is the size of eQVzz/h, for the isotope's tabulated quadrupole moment Q (Stone, IAEA, INDC(NDS)-0833, 2021). A site's number counts its element's sites in the structure's order.", "Spin–orbit coupling is left out, which can move the gradients at and beside Au. In our tests it moved some heavy elements' by next to nothing, and Bi's in Bi₂Se₃ by over half.", "The gradients are those of the magnetic state, whose order, uneven filling of the orbitals or slight distortion can give a site a gradient or an asymmetry that the structure's symmetry forbids. Where it makes a site's atoms differ, the largest is given. An NQR line leaves out the hyperfine field of that order, which would split it."], "caution": "Some of these results are doubtful; see the notes after them.", "structure": {"cell": {"a": 11.356, "b": 4.475, "c": 11.335, "beta": 118.71}, "sites": [["La", "4i", 0.0015, 0, 0.3365], ["La", "4i", 0.1889, 0, 0.108], ["Au", "4i", 0.3485, 0, 0.4318], ["Au", "4i", 0.4858, 0, 0.1237], ["Al", "4i", 0.279, 0, 0.6375]], "relaxed_in": "r²SCAN", "starting_structure": "a calculated one from the Alexandria database"}, "values": {"sites": {"La1": {"Vzz_1e21_V_per_m2": 7.58, "asymmetry": 0.49, "isotope": "139La", "quadrupole_coupling_size_MHz": 37.7, "highest_NQR_line_MHz": 7.88}, "La2": {"Vzz_1e21_V_per_m2": 8.56, "asymmetry": 0.75, "isotope": "139La", "quadrupole_coupling_size_MHz": 42.6, "highest_NQR_line_MHz": 8.6}, "Au1": {"Vzz_1e21_V_per_m2": -16.9, "asymmetry": 0.63, "Vzz_axis": "along b", "isotope": "197Au", "quadrupole_coupling_size_MHz": 224, "highest_NQR_line_MHz": 119}, "Au2": {"Vzz_1e21_V_per_m2": -20.9, "asymmetry": 0.65, "Vzz_axis": "at 18° to its shortest bond (to Al)", "isotope": "197Au", "quadrupole_coupling_size_MHz": 276, "highest_NQR_line_MHz": 148}, "Al": {"Vzz_1e21_V_per_m2": 1.91, "asymmetry": 0.05, "isotope": "27Al", "quadrupole_coupling_size_MHz": 6.77, "highest_NQR_line_MHz": 2.03}}}, "ground_state": {"method": "r²SCAN", "program": "dft", "energy_above_hull_meV_per_atom": 52, "magnetic_order": "ferromagnetic", "kind_of_order_is_decided_in_this_method": false}, "notes_on_the_results": {"notes": ["By Löwdin's projections in the DFT code, Au1's d orbitals hold 9.54 electrons, and dxy + dx²−y² − (dxz + dyz)/2 − dz² is +0.03, with z along the axis of Vzz; Au2's d orbitals hold 9.57 electrons, and dxy + dx²−y² − (dxz + dyz)/2 − dz² is +0.01, with z along the axis of Vzz. These counts move charge from anions to cations, so they compare only between sites with like neighbours, and to about 0.03 electron. A positive imbalance makes Vzz more positive, but uneven p orbitals, which aren't counted, often outweigh it.", "The gradient at Au1 and Au2 is less sure than the known error says. Those of linear gold(I) were 11 to 38% too small, and those of square-planar gold(III) up to 1.9 mm/s off, most of all where the measured one is near zero.", "At La1, La2 and Al, a coarser mesh of k-points may change the gradient by up to a quarter, or by 0.04 × 10²¹ V/m² where it is small.", "The remaining notes are on the crystal's structure and ground state.", "The magnetic order is undecided, since the lowest states are too close to rank with confidence. DFT often gives a metal weak moments that the real one lacks, so this one's may not be real."]}, "run_times": {"this_property": ["r²SCAN single point with electric field gradients (10 atoms, 1,620 k-points, spin-polarised): 4.5 min on 16 vCPUs (Intel Xeon).", "r²SCAN single point with electric field gradients on a coarser k-mesh as a check (10 atoms, 960 k-points, spin-polarised): 2.4 min on 16 vCPUs (Intel Xeon).", "r²SCAN single point (10 atoms, 450 k-points, spin-polarised): 91 s on 16 vCPUs (AMD EPYC).", "Together these used 2.2 vCPU-hours."]}}